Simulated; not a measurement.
{"title": "On bare bixbyite Y₂O₃(111), Al(C₂H₅)₃ converts the oxide: one Y atom leaves with C₂H₅ ligands, and the rest of the reagent stays", "sort": "conversion", "process": "A model of a step in thermal atomic layer etching. Materials and reagents are varied systematically, so this pair needn't be a known or workable etch.", "surface": "bare bixbyite Y₂O₃(111). The reacting atom is one of the top Y atoms, chosen for its low coordination. It starts with 5 O as neighbours.", "notation": "Each energy is that of its equation's right side less the left, so it's negative where energy is released. What isn't in square brackets is a gas.", "series": [{"series": "On oxides, Al(C₂H₅)₃ converts the oxide: a metal atom leaves with C₂H₅ ligands, and the rest of the reagent stays", "what_changes": "the surface", "here": "bare bixbyite Y₂O₃(111)"}, {"series": "On the (111) face of a bixbyite oxide, Al(C₂H₅)₃ converts the oxide: a metal atom leaves with C₂H₅ ligands, and the rest of the reagent stays", "what_changes": "the compound", "here": "Y₂O₃"}], "method": {"slab": "The slab was cut from the bulk crystal, with 3 trilayers, of which the lowest is held. Its back is bare and relaxed. For this record DFT relaxed all but the 40 held atoms of the slab's 120 (Y₄₈O₇₂), in a periodic cell of 14.97 by 14.97 Å at 120° (1.94 nm²) that is 27.5 Å high.", "dft": "Plane-wave PAW DFT in our DFT code, with a cutoff of 570 eV (around which the plane waves fade out), the Γ point alone, Gaussian smearing of 0.02 eV and a dipole correction. Each gas is one molecule in a box, at the same cutoff. Structures were converged on r²SCAN+rVV10's own forces, to 0.03 eV/Å unless a doubt says otherwise, by our optimiser, in which a learned potential only chooses the next point. Each energy is then a single point with a search for lower electronic states, magnetic ones included. The values in HSE06-D3(BJ), rev-vdW-DF2, RPBE and ωB97M-V are such single points on r²SCAN+rVV10's structures, and not those methods' own minima or saddles. RPBE has no dispersion term, so can put a state that dispersion binds, as it does a large adsorbed molecule, far too high.", "search": "Each changed surface was searched with the potential PET-MAD-S 1.6, learned from r²SCAN without spin, with D3(BJ) added, in 432 relaxations from random starts, short hot dynamics, ligands placed anew and hops of anions. Only forms in which every ligand is whole and bonded to some metal atom or the new centre, and no other metal atom has moved by over 1.6 Å, were counted. Those counts include a deeper search, from new starts and with more moves of anions, for the surface with 1 Al in place of its Y atom. Molecules' shapes and spins were searched with the learned potential OrbMol-v2. DFT relaxed the lowest one or few of each, and its own lowest is given. A lower form may exist."}, "known_errors": ["This sort of step hasn't been checked against measurements on surfaces.", "A search with twice the effort and another seed led DFT to a form of one of the changed surfaces over 0.1 eV lower in 11 of 46 repeated cases (by up to 1.33 eV). Those repeats were made without any deeper search. On halides, slabs with 1.5 to 2.1 times the atoms changed 12 cases' energies by 0.076 eV on average (2.1% of their mean size), and by at most 0.22. VASP, on the same structures and where it found the same total moments, changed 26 cases' energies by 0.035 eV on average (1.3% of their mean size), and by at most 0.18. A finer k-mesh changed 24 cases' energies by 0.007 eV on average (0.2% of their mean size), and by at most 0.08.", "With two or more ligands on the atom, one search alone can miss a far lower form. ", "Molecules and crystals passed our check of the changes between like cases, against measured or tabulated enthalpies, which include the vibrations that these energies lack. r²SCAN+rVV10's mean errors, with their shares of the enthalpies' mean size, were 0.17 eV (5%) for 19 sublimations of halides, 0.10 eV (9%) for 13 gaseous dimers and adducts, 0.31 eV (33%) for 9 gas reactions that each exchange two to four F for Cl (half of it from InF₃ alone) and 0.33 eV (35%) for 4 reactions that form gaseous acetylacetonates. In the first two groups its values mostly lie above the enthalpies. On r²SCAN+rVV10's structures the four shares were 4, 8, 50 and 52% in HSE06-D3(BJ); 11, 10, 39 and 46% in rev-vdW-DF2; 43, 42, 41 and 53% in RPBE; 4, 5, 35 and 24% in ωB97M-V.", "Energies are electronic ones, extrapolated to no smearing, with no zero-point, thermal or entropy terms and no spin–orbit coupling. They hold for this slab and coverage, and the slab's size wasn't varied for this case.", "These are differences between minima. No barrier was calculated, nor any decomposition of the ligands, and each gas is the one written molecule, though some would condense or form larger ones.", "A conversion counts from the free reagent and the bare surface, so it includes the binding of all that stays. The merely adsorbed reagent may lie far lower, so a negative value doesn't show that the oxide is etched."], "values": [{"quantity": "energy of the conversion", "definition": "[the starting surface] + Al(C₂H₅)₃ → [the surface with 1 Al in place of its Y atom] + Y(C₂H₅)₃", "eV": {"r²SCAN+rVV10": 3.05, "HSE06-D3(BJ)": 3.33, "rev-vdW-DF2": 3.11, "RPBE": 3.01, "ωB97M-V": 3.27}, "agreement": "The 4 methods with dispersion agree on the sign, and span 0.28 eV, or 9% of r²SCAN+rVV10's value. RPBE, without dispersion, has the same sign as r²SCAN+rVV10."}], "states": {"about": "All of these are r²SCAN+rVV10's, unless a key names another method. An atom's number is its place in the cell, and a bonded neighbour is any atom within about 1.3 times the sum of the covalent radii. A slab's gap and edges are those of the whole thin slab at its k-points, surface states and underside included, so they aren't the material's own. Where a molecule has no bound empty level, its LUMO is a state of its box. The dipole is the whole cell's, and is positive where its positive end is on top. Numbers differ from state to state. Positions are those of the reacting atom, its ligands and their bonded neighbours, or of the atoms around a vacancy, with the vacuum along +z.", "each": [{"state": "the starting surface", "formula": "Y₄₈O₇₂", "bonded_neighbours_Å": {"Y106": "O115 2.18, O80 2.20, O111 2.24, O109 2.24, O88 2.40"}, "bonds_that_tie_it_to_the_surface_Å": {"Y106": [2.18, 2.2, 2.24, 2.24, 2.4]}, "bader_charges_e": {"Y106": 2.19}, "gap_eV": {"r²SCAN+rVV10": 3.51, "HSE06-D3(BJ)": 4.38}, "band_edges_from_the_vacuum_eV": {"r²SCAN+rVV10": {"highest_filled": -5.7, "lowest_empty": -2.19}, "HSE06-D3(BJ)": {"highest_filled": -6.37, "lowest_empty": -1.99}}, "dipole_e_Å": 0.0, "positions_Å": "O80 9.28 3.36 11.06; O88 9.46 0.75 12.39; Y106 9.36 3.00 13.22; O109 7.29 2.23 13.59; O111 9.39 5.20 13.59; O115 11.37 2.33 13.72"}, {"state": "Al(C₂H₅)₃", "formula": "AlC₆H₁₅", "bonded_neighbours_Å": {"Al1": "C9 1.96, C2 1.96, C16 1.96"}, "bader_charges_e": {"Al1": 2.32, "C16": -0.7}}, {"state": "the surface with 1 Al in place of its Y atom", "formula": "AlY₄₇O₇₂", "other_starts_relaxed_by_dft_lie_higher_by_eV": [0.46], "bonded_neighbours_Å": {"Al120": "O114 1.83, O110 1.83, O80 1.84, O108 1.87"}, "bonds_that_tie_it_to_the_surface_Å": {"Al120": [1.83, 1.83, 1.84, 1.87]}, "bader_charges_e": {"Al120": 2.56}, "gap_eV": {"r²SCAN+rVV10": 3.26, "HSE06-D3(BJ)": 4.13}, "band_edges_from_the_vacuum_eV": {"r²SCAN+rVV10": {"highest_filled": -5.38, "lowest_empty": -2.12}, "HSE06-D3(BJ)": {"highest_filled": -6.05, "lowest_empty": -1.91}}, "dipole_e_Å": 0.09, "positions_Å": "O80 9.28 3.33 11.10; O108 7.70 2.44 13.32; O110 9.36 5.00 13.36; O114 11.00 2.52 13.31; Al120 9.35 3.22 12.93"}, {"state": "Y(C₂H₅)₃", "formula": "YC₆H₁₅", "other_starts_relaxed_by_dft_lie_higher_by_eV": [0.08], "bonded_neighbours_Å": {"Y1": "H22 2.30, H6 2.30, H14 2.30, C9 2.33, C2 2.33, C16 2.33, C17 2.72, C3 2.72, C10 2.72"}, "bader_charges_e": {"Y1": 1.9, "C2": -0.42, "C9": -0.42, "C16": -0.42}, "homo_lumo_gap_eV": {"r²SCAN+rVV10": 3.55, "HSE06-D3(BJ)": 4.19}, "positions_Å": "Y1 8.05 10.04 9.29; C2 7.73 11.17 11.31; C3 8.99 10.48 11.80; H4 7.85 12.25 11.26; H5 6.86 10.93 11.93; H6 9.57 9.91 11.01; H7 8.80 9.72 12.56; H8 9.76 11.15 12.19; C9 6.81 8.11 8.86; C10 8.04 7.32 9.26; H11 6.54 7.95 7.82; H12 5.95 7.87 9.49; H13 7.94 6.80 10.21; H14 8.98 7.94 9.42; H15 8.39 6.60 8.51; C16 8.77 11.31 7.46; C17 10.13 10.65 7.64; H18 8.36 11.13 6.47; H19 8.82 12.39 7.64; H20 10.37 9.94 6.85; H21 10.97 11.33 7.75; H22 10.23 10.01 8.58"}]}, "run_times": ["r²SCAN+rVV10 relaxation in our DFT code, with the learned potential PET-MAD choosing the steps, 3 runs (120 atoms): 42 to 97 s each on 16 vCPUs (AMD EPYC, Intel Xeon).", "r²SCAN+rVV10 single point in our DFT code, with a search for lower electronic states, 3 runs (120 atoms): 119 to 341 s each on 16 vCPUs (AMD EPYC, Intel Xeon).", "search for low forms with the learned potential PET-MAD and D3(BJ), 3 runs (120 to 122 atoms): 1,461 to 3,117 s each on 16 vCPUs (AMD EPYC, Intel Xeon).", "search for low forms with the learned potential PET-MAD and D3(BJ), 2 runs (120 atoms): 1,470 to 2,345 s each on 32 vCPUs (AMD EPYC).", "rev-vdW-DF2 single point in our DFT code, with a search for lower electronic states, 2 runs (120 atoms): 75 to 97 s each on 16 vCPUs (AMD EPYC).", "RPBE single point in our DFT code, with a search for lower electronic states, 2 runs (120 atoms): 51 to 60 s each on 16 vCPUs (AMD EPYC).", "HSE06-D3(BJ) single point in our DFT code, with a search for lower electronic states, 2 runs (120 atoms): 18 to 19 s each on one H200.", "ωB97M-V single point in our DFT code, with a search for lower electronic states, 2 runs (120 atoms): 44 to 55 s each on one H200.", "search for a molecule's low forms with the learned potential OrbMol-v2, 2 runs (22 atoms): 101 to 128 s each on 8 vCPUs (AMD EPYC).", "r²SCAN+rVV10 relaxation of a molecule in our DFT code, with the learned potential OrbMol-v2 choosing the steps, 3 runs (22 atoms): 56 to 102 s each on 16 vCPUs (AMD EPYC, Intel Xeon).", "r²SCAN+rVV10 single point of a molecule in our DFT code, with a search for lower electronic states, 2 runs (22 atoms): 109 to 132 s each on 8 vCPUs (AMD EPYC, Intel Xeon).", "rev-vdW-DF2 single point of a molecule in our DFT code, with a search for lower electronic states (22 atoms): 58 s on 8 vCPUs (AMD EPYC).", "RPBE single point of a molecule in our DFT code, with a search for lower electronic states (22 atoms): 29 s on 8 vCPUs (AMD EPYC).", "HSE06-D3(BJ) single point of a molecule in our DFT code, with a search for lower electronic states (22 atoms): 11 s on one H200.", "ωB97M-V single point of a molecule in our DFT code, with a search for lower electronic states (22 atoms): 29 s on one H200.", "r²SCAN+rVV10 single point of a molecule in our DFT code, with a search for lower electronic states (22 atoms): 126 s on 16 vCPUs (Intel Xeon).", "rev-vdW-DF2 single point of a molecule in our DFT code, with a search for lower electronic states (22 atoms): 64 s on 16 vCPUs (Intel Xeon).", "RPBE single point of a molecule in our DFT code, with a search for lower electronic states (22 atoms): 60 s on 16 vCPUs (Intel Xeon).", "HSE06-D3(BJ) single point of a molecule in our DFT code, with a search for lower electronic states (22 atoms): 91 s on 16 vCPUs (Intel Xeon).", "ωB97M-V single point of a molecule in our DFT code, with a search for lower electronic states (22 atoms): 197 s on 16 vCPUs (AMD EPYC)."]}